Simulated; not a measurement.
{"formula": "LiFePO4", "space_group": "Pnma", "property": "the electronic and static permittivities, Born charges and optical vibrations at Γ", "method": {"name": "the dielectric response, starting from the crystal as relaxed in r²SCAN+rVV10", "program": "our DFT code", "run_in": "r²SCAN+rVV10, with HSE06's ε∞", "as_run": ["Our DFT code calculated the vibrations at Γ and the Born charges in r²SCAN+rVV10, from the forces and the Berry phases with atoms moved, for the relaxed crystal, in its magnetic order. Perturbation theory here doesn't take that functional with spin, so the electronic permittivity is HSE06's, on the same structure. In our tests HSE06's electronic permittivity was 5% below the measured one in MnO, and 7 to 25% below PBEsol+U's in four oxides."], "by_quantity": ["birefringence: HSE06, on the structure from r²SCAN+rVV10, of the electrons alone, at long wavelengths; in size", "electronic permittivity: HSE06, on the structure from r²SCAN+rVV10", "refractive index: HSE06, on the structure from r²SCAN+rVV10, of the electrons alone, at long wavelengths"], "in_general": "Perturbation theory gives the electronic permittivity and, except in most magnets, the Born charges. Where it can't take the ground state's functional, another stands in. Harmonic vibrations give the ions' part. Against measurements, r²SCAN's electronic permittivity was typically 5% off (HSE06's 2%), at worst 31% high or 66% low, and the top frequency 3%. Across 120 crystals, r²SCAN's static permittivity was typically 4% off below 20, and 21% above. Our DFT code gives the electrons' response and force constants. A repeat uses VASP. Our own scripts take slopes where runs give only forces or Berry phases, impose symmetry and sum rules, find the modes, and apply Gonze and Lee's formulas."}, "notes": ["Our DFT code calculated the vibrations at Γ and the Born charges in r²SCAN+rVV10, from the forces and the Berry phases with atoms moved, for the relaxed crystal, in its magnetic order. Perturbation theory here doesn't take that functional with spin, so the electronic permittivity is HSE06's, on the same structure. In our tests HSE06's electronic permittivity was 5% below the measured one in MnO, and 7 to 25% below PBEsol+U's in four oxides."], "values": {"electronic_permittivity": "2.94 (in HSE06, on the structure from r²SCAN+rVV10)", "static_permittivity": 8.0, "refractive_index": "1.716 (in HSE06, on the structure from r²SCAN+rVV10)", "birefringence": "0.012 (in HSE06, on the structure from r²SCAN+rVV10)", "lowest_optical_vibration_at_Γ_in_cm⁻¹": "85 (in r²SCAN+rVV10)", "highest_vibration_at_Γ_without_the_longitudinal_shift_in_cm⁻¹": "1125 (in r²SCAN+rVV10)", "highest_vibration_at_Γ_with_the_longitudinal_shift_in_cm⁻¹": 1170}, "structure": {"cell": {"a": 10.22, "b": 5.972, "c": 4.655}, "sites": [["Li", "4a", 0, 0, 0], ["Fe", "4c", 0.2187, 0.25, 0.4717], ["P", "4c", 0.4059, 0.25, 0.9191], ["O", "4c", 0.0447, 0.25, 0.7103], ["O", "4c", 0.4061, 0.25, 0.2463], ["O", "8d", 0.1663, 0.5449, 0.2859]], "relaxed_in": "r²SCAN+rVV10", "starting_structure": "a measured one from the Crystallography Open Database"}, "notes_on_the_results": {"notes": ["Electronic permittivity ε∞, with the ions held: 2.94 along a, 2.97 along b and 2.93 along c, with a mean of 2.94. Well below the gap and above the vibrations, the mean gives a refractive index of 1.716, and the birefringence is 0.012.", "Born charges in e, as means over directions: Li +1.11 (principal values +0.85, +1.15 and +1.33), Fe +2.38 (principal values +2.01, +2.45 and +2.67), P +3.54, O1 −1.72 (principal values −2.45, −1.40 and −1.31), O2 −1.65 (principal values −2.36, −1.37 and −1.22), O3 −1.83 (principal values −2.62, −1.68 and −1.18).", "Static permittivity, with the ions free and the cell held: 8.43 along a, 8.08 along b and 7.48 along c, with a mean of 8.00. Of the 5.05 that the ions add to the mean, 1.20 comes from the vibration at 241 cm⁻¹ (kinetic energy 45% Li, 26% O and 20% Fe) and 0.53 from that at 363 cm⁻¹ (53% Li and 37% O). The lowest vibration that adds 0.1 or more is at 193 cm⁻¹ (63% O and 28% Fe), and adds 0.38. The polar vibrations' mean frequency, weighted by what each adds and taken over inverse squares, is 282 cm⁻¹.", "Optical vibrations at Γ, without the longitudinal shift, run from 85 to 1125 cm⁻¹, and number 81. The lowest one's kinetic energy is 45% O, 24% P and 22% Fe, and the highest one's 56% O and 42% P. With the field that a long polar wave brings, the highest frequency in any direction is 1170 cm⁻¹.", "For comparison, the crystal was relaxed again and calculated wholly in PBEsol, with a U of 3.5 eV on Fe, without dispersion forces. Its volume there is 1.9% larger. That gives a mean electronic permittivity of 3.23 and a static one of 8.79, with the lowest vibration at 83 cm⁻¹."]}, "run_times": {"this_calculation": ["Our DFT code, r²SCAN+rVV10 finite-difference Γ-point phonons with their ground state (28 atoms, 80 k-points, spin-polarised): 1.7 h on 16 vCPUs (AMD EPYC).", "Our DFT code, r²SCAN+rVV10 single point with Berry-phase polarisation, 26 runs (28 atoms, 224 k-points, spin-polarised): 2.1 to 8.2 min each on 16 vCPUs, summing to 2.1 h.", "Our DFT code, HSE06 single point (28 atoms, 36 k-points, spin-polarised): 3.7 min on 16 vCPUs (AMD EPYC).", "Our DFT code, HSE06 DFPT permittivity and Born charges with their ground state (28 atoms, 36 k-points, spin-polarised): 29 min on 32 vCPUs (Intel Xeon).", "Our DFT code, PBEsol+U single point, 2 runs (28 atoms, 36 k-points, spin-polarised): 31 to 40 s each on 4 vCPUs (Intel Xeon).", "Our DFT code, PBEsol+U single point (28 atoms, 140 k-points, spin-polarised): 23 s on 16 vCPUs (AMD EPYC).", "Our DFT code, PBEsol+U search for the lowest filling of the orbitals (28 atoms, 18 k-points, spin-polarised, light settings): 45 s on 4 vCPUs (Intel Xeon).", "Our DFT code, PBEsol+U relaxation (28 atoms, 36 k-points, spin-polarised, 8 steps): 1.7 min on 16 vCPUs (Intel Xeon).", "Our DFT code, PBEsol+U single point with band energies, 2 runs (28 atoms, 140 k-points, spin-polarised): 51 s (bands at 15 k-points) and 1.7 min (bands at 73 k-points) on 16 vCPUs (Intel Xeon).", "Our DFT code, PBEsol+U DFPT Γ-point phonons, permittivity and Born charges with their ground state (28 atoms, 36 k-points, spin-polarised): 37 min on 16 vCPUs (Intel Xeon).", "Together these used 89 vCPU-hours."]}}